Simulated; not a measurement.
{"formula": "ScNi4As2", "space_group": "P4_2/mnm", "property": "optical response and colour of a metal", "method": {"name": "r²SCAN", "program": "dft", "known_error": "In our tests on 21 metals, its reflectance near 633 nm missed the measured one by 4 percentage points in the median, but by 19 to 28 in copper, TiN and AuAl₂, and in an earlier test by 38 in VN."}, "notes": ["The spectrum is that of independent particles, without local fields or spin–orbit coupling. The free electrons' damping isn't calculated, but taken as 0.1 eV. The transitions between bands are smeared by 0.1 eV, and their lifetimes, which would smooth peaks and dips, are left out.", "A reflectance is a flat surface's at normal incidence, and the colour is that of its mirror reflection in daylight. They and ε are means over polarisations. The film is free-standing and has that mean ε, and the sunlight is AM1.5G. The sphere is far smaller than the wavelength, and a value for a range is a mean over photon energy.", "The lowest plasmon is taken as the first energy at which ε₁ rises through zero with an ε₂ under 2, or under 5 if that zero is sharp. The strongest peak of energy loss can lie far higher. Over 8 eV ε₁ often grazes zero, so the plasmon can be many eV wide, and another zero could have counted. Its energy hasn't been tested against measurement."], "values": {"unscreened_plasma_energy_of_free_electrons_eV": 3.0, "least_unscreened_plasma_energy_over_polarisations_eV": 2.52, "polarisation_of_plasmon_and_onset": "along c", "lowest_plasmon_eV": 19.28, "interband_onset_eV": null, "reflectance_percent": {"450 nm": 45, "550 nm": 45, "633 nm": 49, "650 nm": 51}, "permittivity_at_633_nm": {"ε1": -1.2, "ε2": 13}, "interband_ε2": {"0.5 eV": 104, "0.75 eV": 57, "1 eV": 32, "1.25 eV": 24, "1.5 eV": 20, "2 eV": 13, "3 eV": 11, "5 eV": 7.8}, "plasmonic_quality_−ε1/ε2_at_633_nm": 0.09, "colour_CIELAB": {"L*": 74, "a*": 3, "b*": 1, "C*": 3}, "sunlight_absorbed_by_an_opaque_piece_percent": 43, "daylight_through_a_10_nm_film_percent": 33, "width_of_hyperbolic_range_eV": 0.0, "absorption_of_a_small_sphere_in_water_um2_per_um3": {"400 to 700 nm": 19, "700 to 1350 nm": 6.3}, "mean_interband_ε2_from_800_to_2500_nm": 43}, "structure": {"cell": {"a": 7.046, "c": 3.71}, "sites": [["Sc", "2a", 0, 0, 0], ["Ni", "8i", 0.1551, 0.589, 0], ["As", "4f", 0.2827, 0.2827, 0]], "relaxed_in": "r²SCAN", "starting_structure": "a calculated one from the Materials Project"}, "ground_state": {"method": "r²SCAN", "program": "dft", "energy_above_hull_meV_per_atom": 0, "magnetic_order": "none"}, "notes_on_the_results": {"notes": ["The free electrons' plasma energy is 3.00 eV (2.5 across c and 3.8 along c). The plasmon is given for light polarised along c, where the crystal conducts best. That polarisation's ε₁ first rises through zero at 2.15 eV, but with an ε₂ of 11 that is too damped to count as a plasmon. The lowest zero that is sharp, or has little loss, is the plasmon at 19.28 eV.", "Up to 8 eV, the mean ε₂ of the transitions between bands has a local peak of 8.1 at 4.9 eV. For light polarised along c, the ε₂ of the transitions between bands is already over 1 at 0.3 eV, the lowest energy that is looked at, so no onset is given. A clear window, in which it stays under 1 just above the plasmon, is looked for only where the plasmon lies under 5 eV.", "At 633 nm, depending on the polarisation, it reflects 50% across c and 48% along c, a contrast of 2 points.", "Between 0.5 and 5 eV, a small sphere of it in water absorbs with its most prominent peak at 4.21 eV, where its cross-section for each volume is 49 μm² per μm³ and ε is 0.46 + 6.6i for the polarisation that absorbs most. The sphere's plasmon needs ε₁ near −3.5 and a small ε₂.", "From 5.39 eV to 5.93 eV, ε₁ is negative for one polarisation and positive for another, and that is the widest of several such stretches. But to count as hyperbolic it has to be larger in size than ε₂ in both, and no such range is 0.05 eV wide. Within that stretch it comes nearest at 5.68 eV, where ε is 1.1 + 6.6i across c and −1.2 + 7.2i along c."]}, "run_times": {"this_property": ["r²SCAN single point with independent-particle optics (14 atoms, 288 k-points, 108 empty bands): 38 min on 4 vCPUs (AMD EPYC)."]}}